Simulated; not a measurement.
{"formula": "Hf4AuIn", "space_group": "P4/mmm", "property": "electric field gradients and quadrupole couplings", "method": {"name": "r²SCAN", "program": "dft", "known_error": "These runs use's own PAW data, which differ from the ground state's."}, "notes": ["The gradients are for atoms at rest. Vzz is the tensor's principal value of largest size. A coupling is the size of eQVzz/h, for the isotope's tabulated quadrupole moment Q (Stone, IAEA, INDC(NDS)-0833, 2021). A site's number counts its element's sites in the structure's order.", "Spin–orbit coupling is left out, which can move the gradients at and beside Hf, Au and In. In our tests it moved some heavy elements' by next to nothing, and Bi's in Bi₂Se₃ by over half."], "caution": "Some of these results are doubtful; see the notes after them.", "structure": {"cell": {"a": 3.165, "c": 12.716}, "sites": [["Hf", "2g", 0, 0, 0.319], ["Hf", "2h", 0.5, 0.5, 0.1528], ["Au", "1a", 0, 0, 0], ["In", "1d", 0.5, 0.5, 0.5]], "relaxed_in": "r²SCAN", "starting_structure": "a calculated one from the Alexandria database"}, "values": {"sites": {"Hf1": {"Vzz_1e21_V_per_m2": 5.1, "asymmetry": 0.0, "isotope": "177Hf", "quadrupole_coupling_size_MHz": 416, "highest_NQR_line_MHz": 89.1}, "Hf2": {"Vzz_1e21_V_per_m2": -0.45, "asymmetry": 0.0, "isotope": "177Hf", "quadrupole_coupling_size_MHz": 36.8, "highest_NQR_line_MHz": 7.88}, "Au": {"Vzz_1e21_V_per_m2": -21.2, "asymmetry": 0.0, "Vzz_axis": "along c", "isotope": "197Au", "quadrupole_coupling_size_MHz": 281, "highest_NQR_line_MHz": 140}, "In": {"Vzz_1e21_V_per_m2": -12.7, "asymmetry": 0.0, "isotope": "115In", "quadrupole_coupling_size_MHz": 236, "highest_NQR_line_MHz": 39.4}}}, "ground_state": {"method": "r²SCAN", "program": "dft", "energy_above_hull_meV_per_atom": 9, "magnetic_order": "none"}, "notes_on_the_results": {"notes": ["By Löwdin's projections in the DFT code, Au's d orbitals hold 9.55 electrons, and dxy + dx²−y² − (dxz + dyz)/2 − dz² is 0.00, with z along the axis of Vzz. These counts move charge from anions to cations, so they compare only between sites with like neighbours, and to about 0.03 electron. A positive imbalance makes Vzz more positive, but uneven p orbitals, which aren't counted, often outweigh it.", "The gradient at Au is less sure than the known error says. Those of linear gold(I) were 11 to 38% too small, and those of square-planar gold(III) up to 1.9 mm/s off, most of all where the measured one is near zero.", "At Hf1, Hf2 and In, a coarser mesh of k-points may change the gradient by up to a quarter, or by 0.04 × 10²¹ V/m² where it is small."]}, "run_times": {"this_property": ["r²SCAN single point with electric field gradients (6 atoms, 3,240 k-points): 2.2 min on 4 vCPUs (Intel Xeon).", "r²SCAN single point with electric field gradients on a coarser k-mesh as a check (6 atoms, 1,452 k-points): 72 s on 4 vCPUs (Intel Xeon).", "r²SCAN single point (6 atoms, 676 k-points): 25 s on 4 vCPUs (AMD EPYC).", "Together these used 15 vCPU-minutes."]}}